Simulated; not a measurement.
{"formula": "Zr2V3Fe", "space_group": "P6_3/mmc", "property": "magnetic ground state among collinear orders", "method": {"name": "r²SCAN", "program": "dft", "known_error": "On metals of V to Ni other than oxides and halides in our tests, it told rightly whether a magnet has a net moment or is an antiferromagnet in 82 of 96, made strong magnets' net moments 14% too large on average, and gave moments to 13 of 22 that have no magnetic order. Its competing phases and elements may have used any of our builds. Put on one zero, their energies agreed within 0.13 meV per atom in nine of ten, but about one magnetic run in fifty ended in another state."}, "notes": ["The moments are spins alone, and a site's is that within a sphere whose radius is about 0.4 of its atom's shortest bond.", "r²SCAN puts the magnetic metals Cr, Fe and Co too low in energy beside many of their compounds, so one that has been made can seem unstable, most of all where that element is among its competing phases.", "Plain r²SCAN's moments in the antiferromagnetic metals that we tested were about right where the measured ones are large, but 1 to 2 μB too high where those are about 2 μB or less. Plain r²SCAN also gives moments, small or large, to many metals that have no magnetic order."], "caution": "Some of these results are doubtful; see the notes after them.", "structure": {"cell": {"a": 5.287, "c": 8.059}, "sites": [["Zr", "4f", "1/3", "2/3", 0.0579], ["V", "6h", 0.8323, 0.6646, 0.25], ["Fe", "2a", 0, 0, 0]], "relaxed_in": "r²SCAN", "starting_structure": "a guess, made by putting other elements into another crystal's structure, and relaxing or resizing it with learned potentials"}, "values": {"magnetic_order": "antiferromagnetic", "kind_of_order_is_decided_in_this_method": true, "net_moment_μB_per_formula_unit": 0.0, "site_moments_μB": {"V": [0.98, -0.98, 0.86, -0.86], "Fe": [2.05, -2.05]}, "list_of_orders": [{"order": "the ground state's order (spins opposed in all of the Fe–V pairs at 2.52 Å, 1/3 of the V–V pairs at 2.64 Å, none of the Fe–Fe pairs at 4.01 Å and 2/3 at 5.28 Å)", "energy_meV_per_magnetic_atom": -6.0}, {"order": "parallel spins on Fe with V opposed (0.7 μB on V)", "energy_meV_per_magnetic_atom": 0}, {"order": "spins opposed in half of the Fe–V pairs at 2.52 Å, 2/3 of the V–V pairs at 2.64 Å, all of the Fe–Fe pairs at 4.01 Å and none at 5.28 Å (0.4 to 0.7 μB on V and 1.4 μB on Fe)", "energy_meV_per_magnetic_atom": 18.3}]}, "ground_state": {"method": "r²SCAN", "program": "dft", "energy_above_hull_meV_per_atom": 7}, "notes_on_the_results": {"notes": ["By their coarse meshes of k-points, the list's energies can be several meV off.", "Spins are opposed in all of the Fe–V pairs at 2.53 Å and in 2/3 of the V–V pairs at 2.63 Å.", "This is the lowest state found from 31 collinear starts. The list's distances and energies, per V or Fe atom, are from rougher runs with fewer k-points, on the structure relaxed from parallel spins. With the two compared states relaxed and with the full k-points, this state lies 7.7 meV per V or Fe atom below the state that parallel spins led to. The list leaves out further states, from +18.6 up.", "In its magnetic order, a distortion strains the crystal by up to 0.3%, which is averaged out in the structure that is given."]}}